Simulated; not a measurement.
{"formula": "CrPd3Pt12", "space_group": "P4/mmm", "property": "magnetic ground state among collinear orders", "method": {"name": "r²SCAN", "program": "dft", "known_error": "On metals of V to Ni other than oxides and halides in our tests, it told rightly whether a magnet has a net moment or is an antiferromagnet in 82 of 96, made strong magnets' net moments 14% too large on average, and gave moments to 13 of 22 that have no magnetic order. Its competing phases and elements may have used any of our builds. Put on one zero, their energies agreed within 0.13 meV per atom in nine of ten, but about one magnetic run in fifty ended in another state."}, "notes": ["The moments are spins alone, and a site's is that within a sphere whose radius is about 0.4 of its atom's shortest bond.", "A label such as Pd2 counts that element's sites, in the structure's order.", "The values with spin–orbit coupling rest on a further run, with no atom moved and the spins started along c. All the others leave it out.", "r²SCAN puts the magnetic metals Cr, Fe and Co too low in energy beside many of their compounds, so one that has been made can seem unstable, most of all where that element is among its competing phases.", "Plain r²SCAN's moments in the antiferromagnetic metals that we tested were about right where the measured ones are large, but 1 to 2 μB too high where those are about 2 μB or less. Plain r²SCAN also gives moments, small or large, to many metals that have no magnetic order."], "caution": "Some of these results are doubtful; see the notes after them.", "structure": {"cell": {"a": 3.916, "c": 15.724}, "sites": [["Cr", "1a", 0, 0, 0], ["Pd", "1b", 0, 0, 0.5], ["Pd", "2g", 0, 0, 0.2485], ["Pt", "1c", 0.5, 0.5, 0], ["Pt", "1d", 0.5, 0.5, 0.5], ["Pt", "2h", 0.5, 0.5, 0.2481], ["Pt", "4i", 0, 0.5, 0.1212], ["Pt", "4i", 0, 0.5, 0.3745]], "relaxed_in": "r²SCAN", "starting_structure": "a calculated one from the Alexandria database"}, "values": {"magnetic_order": "antiferromagnetic", "kind_of_order_is_decided_in_this_method": true, "net_moment_μB_per_formula_unit": 0.0, "site_moments_μB": {"Cr": [3.04, -3.04], "Pd2": [0.16, -0.16]}, "with_spin_orbit": {"sizes_of_spin_moments_μB": {"Cr": 3.05}}, "without_it_on_the_same_k_points": {"sizes_of_spin_moments_μB": {"Cr": 3.05}}, "list_of_orders": [{"order": "the ground state's order (spins opposed in all of the Cr–Cr pairs at 3.92 Å and none at 15.72 Å)", "energy_meV_per_magnetic_atom": -11.9}, {"order": "spins opposed in all of the Cr–Cr pairs at 3.92 Å and all at 15.72 Å", "energy_meV_per_magnetic_atom": -10.6}, {"order": "parallel spins", "energy_meV_per_magnetic_atom": 0}, {"order": "spins opposed in none of the Cr–Cr pairs at 3.92 Å and all at 15.72 Å", "energy_meV_per_magnetic_atom": 15.0}]}, "ground_state": {"method": "r²SCAN", "program": "dft", "energy_above_hull_meV_per_atom": 3}, "notes_on_the_results": {"notes": ["By their coarse meshes of k-points, the list's energies can be several meV off.", "Spins are opposed in all of the Cr–Cr pairs at 3.92 Å and in none at 5.54 Å. The spins form alternating (110) layers, 2.8 Å apart.", "This is the lowest state found from seven collinear starts. The list's distances and energies, per Cr, are from rougher runs with fewer k-points, on the structure relaxed from parallel spins. With the full k-points, and relaxed only where that promised a gain, this state lies 13.6 meV per Cr below parallel spins. Relaxing this order promised next to no gain, so its structure is the one to which the parallel start relaxed. The list leaves out further states, from +21 up."]}}